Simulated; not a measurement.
{"property": "binding of a point defect to a dislocation", "host": "SiC", "host_structure": "4H", "dislocation": "Frank partial of vacancy type", "burgers_vector": "1/4[0001], 2.52 Å long", "line": "⟨11-20⟩", "fault_plane": "(0001)", "core": "Si core", "form": "a bonding that a classical potential proposed, split or spread over 6 Å", "defect": "Be in place of Si", "series": ["Substitutes for Si, and its vacancy, at the Frank partial of vacancy type (Si core) in 4H-SiC, by defect", "Be in place of Si at the dislocations of 4H-SiC, by dislocation"], "definition": "The defect's energy in the perfect crystal less that at its best place found at the core, each over the same cell without it, so that a positive value means attraction. The defect is defined by the atoms added and removed, and may take any shape. The main value has the Fermi level at the middle of each method's own gap, and on each side the charge that HSE06 makes stable there, among those found. The cores' own bands keep their filling.", "cell": "A periodic cell of 720 atoms, 12.3 Å long along the line, has two straight dislocations of opposite sign, joined by a ribbon of Frank stacking fault. Each lies 16 Å from the nearest other, and the cell was strained to cancel its mean stress, except along the line. The two cores are chemically unlike. One dislocation takes the defect.", "method": "Plane-wave PAW DFT in our DFT code, at 0 K, with no vibrations or spin–orbit coupling. Every run has a cutoff of 330 eV (the middle of its fade, and below the program's default for many elements) and Gaussian smearing of 0.01 eV. r²SCAN relaxed the structures, at its own lattice. The values in HSE06 and a dielectric-dependent r²SCAN hybrid (15.1% exact exchange, which is 1/ε∞ in r²SCAN) are single points on those. Each supercell's energy follows our DFT code's search for lower electronic states, magnetic ones included. The reference is a perfect supercell of 768 atoms with the same length along the line. Forces are under 0.02 eV/Å, at the k-point (¼, ¼, ¼). Charged cells have Kumagai and Oba's correction, with r²SCAN's static permittivity (a mean of 10.0), and the two cells are aligned by the potential at the atoms farthest from the cores. A charge counts only where our own test finds its carriers bound to the defect, and not spread through the cell or along a core. A carrier that only a hybrid's own relaxation would trap is missed.", "search": "At the core the learned potential PET-MAD made 58 relaxations, from unlike sites and from random leaps. At each charge of the main search another learned potential relaxed 38 starts. DFT relaxed 23 structures: the lowest of those and some sites picked for their strain or bonding, and at other charges its own lowest and some with a bond opened. The perfect crystal was searched likewise, with 11 in DFT.", "known_errors": "This kind of calculation missed its small check against measurements. In Si, r²SCAN binds neutral O 44% and neutral B 90% more strongly than measured, and neutral Au 53% more weakly, though measurements average over sites. A weaker check of sites, mostly against images of nitride alloys, passed with 9 of 10: in eight cases in GaN, AlN and diamond (four from one experiment) r²SCAN puts the solute on the observed side of the core, as its size alone would, and in GaN it picks the dislocation that gathers more Al, but not the one that gathers more Mg. Binding energies in other hosts, and the charge levels, are unchecked. In 15 repeats, a cell with 1.8 times the atoms changed r²SCAN's binding by 0.025 eV (3%) on average, and by up to 0.08 eV (20%) for a charged dopant in GaAs. In 5, a longer line changed it by 0.016 eV (1%) on average. In 29 random cases, two searches from different seeds, one twice as wide and neither with exchanges of atoms, gave main values within 0.05 eV in 25. For a vacancy and an interstitial in SiC they differed by 0.6 and 0.7 eV (19 and 66%). In 6 cases the energy at some charge differed by over 0.1 eV, so the other charges and the levels are less sure. On 67 bindings in 14 semiconductors, r²SCAN in VASP differed by 0.024 eV (2%) on average, and at most by 0.18 eV (43%), for Cu in InP. That leaves out five in which VASP ended in another spin state, and those in which it gave no value. In 58 tests of r²SCAN, PBEsol and RPBE on small cells, these settings gave forces within 0.5% of those at 600 eV with the default cores.", "doubts": ["Some of these results are doubtful; see the notes after them."], "charge": {"at_the_core": 0, "in_the_perfect_crystal": -2}, "binding_energy_eV": {"r²SCAN": 1.68, "HSE06": 2.03, "dielectric-dependent r²SCAN hybrid": 1.9}, "agreement": "All find attraction. They span 0.35 eV, or 19% of their mean size.", "by_charge": {"+2": {"r²SCAN at the core": "3 C at 1.71–1.76 Å, 0.0 μB, but not stable while the clean core is neutral, so the core itself may hold these carriers", "r²SCAN in the perfect crystal": "leaves holes in a band"}, "+1": {"r²SCAN at the core": "3 C at 1.72–1.76 Å, 1.0 μB, but not stable while the clean core is neutral, so the core itself may hold these carriers", "r²SCAN in the perfect crystal": "not calculated"}, "0": {"r²SCAN at the core": "3 C at 1.83–1.97 Å, 0.0 μB", "r²SCAN in the perfect crystal": "4 C at 1.80–2.20 Å, 0.0 μB", "binding_eV": {"r²SCAN": 3.34, "HSE06": 3.81}}, "−1": {"r²SCAN at the core": "3 C at 1.83–1.97 Å, 1.0 μB", "r²SCAN in the perfect crystal": "4 C at 1.83–2.26 Å, 1.0 μB", "binding_eV": {"r²SCAN": 2.28, "HSE06": 2.4}}, "−2": {"r²SCAN at the core": "3 C at 1.77–1.79 Å, 0.0 μB", "r²SCAN in the perfect crystal": "4 C at 1.90–1.91 Å, 0.0 μB", "binding_eV": {"r²SCAN": 1.33, "HSE06": 1.3}}}, "charge_levels": {"about": "Transitions between the charges that count, in eV above the perfect crystal's valence edge, so with no shallow, hydrogen-like ones. HSE06 has only the charges that r²SCAN makes stable, or nearly so, in or near its gap, at the core or in the crystal. The core's are given only within the window in which the clean core stays neutral, as judged by the clean array's bands and by opening a bond to trap two carriers.", "r²SCAN": {"crystal's_gap": 2.61, "in_the_perfect_crystal": {"0/−1": 0.15, "−1/−2": 0.81}, "window": [0.57, 1.74], "at_the_core": {"0/−1": 1.21}, "binding_eV_with_the_Fermi_level_at_the_window's_ends": [2.92, 1.35]}, "HSE06": {"crystal's_gap": 3.14, "in_the_perfect_crystal": {"0/−1": 0.24, "−1/−2": 1.12}, "window": [0.59, 2.27], "at_the_core": {"0/−1": 1.65, "−1/−2": 2.22}, "binding_eV_with_the_Fermi_level_at_the_window's_ends": [3.5, 1.3]}}, "by_place": {"about": "r²SCAN's binding at each unlike place that it relaxed, with the charge 0 there and in the perfect crystal. It leaves out 1 where the defect didn't hold that charge or the other dislocation changed, which may be lower. The crystal has hexagonal and cubic sites, and the reference is the lower, so a place of the other sort includes their difference.", "columns": ["x from the core's middle (Å)", "y", "the clean site's volume (% over the crystal's)", "nearest atoms", "binding (eV)"], "rows": [[2.4, 0.9, 13.7, "3 C at 1.83–1.97 Å", 3.34], [-3.5, 2.0, 13.7, "3 C at 1.73–1.76 Å", 3.25], [-0.4, 1.6, 11.2, "3 C at 1.75–1.81 Å", 3.22], [0.3, -2.9, 15.4, "3 C at 1.76–1.80 Å", 2.66], [-1.4, -0.5, 12.9, "3 C at 1.78–1.87 Å", 2.57], [-1.4, -5.6, -5.7, "3 C at 1.80–1.83 Å", 0.83]]}, "structures_in_r²SCAN": {"about": "Of the main states. Atoms are given in Å from the guest, with z along the line, and at the core y normal to (0001). The crystal's nearest neighbours are 1.89 Å apart. A Löwdin charge depends on its basis, and suits only a comparison of the two places.", "clean_core": {"period_ang": 3.08, "in_6.16_ang_of_line": {"rings_of_3_4_5_or_7_atoms": {"5": 6, "7": 10}, "atoms_without_their_four_usual_neighbours": {"Si bonded to 3 C and 1 Si": 8}}, "shortest_and_longest_bonds_ang": {"Si–C": [1.82, 2.07], "Si–Si": [2.26, 2.51]}, "least_and_greatest_bond_angle_deg": [85, 136]}, "at_the_core": {"ang_from_the_core's_middle": 2.5, "side": "away from the extra half-plane (stretched)", "clean_site's_Voronoi_volume_percent_over_the_crystal's": 13.7, "clean_site's_neighbours": {"C": 4}, "electron's_potential_energy_at_the_clean_site_over_the_far_atoms'_eV": -0.33, "nearest_atoms": "3 C at 1.83–1.97 Å", "ang_off_its_site": 0.47, "host_atoms_that_moved_over_0.3_bonds": 1, "Lowdin_charge_e": 1.45, "moment_added_to_the_cell_muB": 0.0, "atoms": ["Be 0.00 0.00 0.00", "C 0.46 -0.85 -1.55", "C 0.51 -0.86 1.53", "C -0.30 1.95 0.02", "Si 2.32 -0.22 -1.55", "Si 2.34 -0.23 1.54", "Si 1.51 2.45 0.02", "Si -0.34 -0.07 3.01", "Si -0.43 -0.05 -3.04", "Si 0.54 -2.84 -1.53", "Si 0.55 -2.85 1.55", "Si -1.10 2.73 -1.50", "Si -1.08 2.74 1.54", "C 2.42 1.74 -1.52", "C 2.42 1.74 1.55", "C 3.28 -0.87 -0.01"]}, "in_the_perfect_crystal": {"nearest_atoms": "4 C at 1.90–1.91 Å", "ang_off_its_site": 0.0, "host_atoms_that_moved_over_0.3_bonds": 0, "Lowdin_charge_e": 1.51, "moment_added_to_the_cell_muB": 0.0, "charge_correction_eV": 0.32, "atoms": ["Be 0.00 0.00 0.00", "C -0.89 -0.63 1.55", "C -0.89 -0.63 -1.55", "C 1.79 -0.63 0.00", "C 0.00 1.91 0.00", "Si -0.87 2.49 1.50", "Si -2.62 -0.01 1.53", "Si -0.87 2.49 -1.50", "Si -2.62 -0.01 -1.53", "Si 1.74 2.49 0.00", "Si 2.64 -0.01 1.50", "Si 2.64 -0.01 -1.50", "Si -0.02 -0.01 3.04", "Si -0.02 -0.01 -3.04", "Si -0.88 -2.47 1.53", "Si -0.88 -2.47 -1.53", "Si 1.77 -2.47 0.00"]}}, "notes_on_the_results": {"doubts": ["With the guest replaced by Si again, the dislocation relaxed up to 0.34 eV below the clean cell in r²SCAN. In every method such a fall is taken off the binding of each state whose core has changed in that way, which for the main one is 0.34 eV in r²SCAN, 0.34 eV in HSE06 and 0.41 eV in the dielectric-dependent r²SCAN hybrid. A state that is only about halfway there is unsure by the whole fall, and a level includes any difference between its two charges' falls.", "Atoms over two bonds from the defect moved by up to 0.5 Å, so the core has shifted or been rebuilt, and the value holds for one defect in each 12 Å of line."]}, "run_times": ["r²SCAN relaxation of the host alone in the dipole's cell, with a search for lower electronic states, in our DFT code (720 atoms): 504 s on 16 vCPUs (AMD EPYC).", "a search of a defect's sites and shapes, with the learned potential PET-MAD, 2 runs (720 to 768 atoms): 269 to 339 s each on 16 vCPUs (AMD EPYC).", "r²SCAN relaxation of the defect in the dipole's cell, with a search for lower electronic states, in our DFT code, 23 runs (720 atoms): 24 to 197 s each on one H100.", "relaxations with a learned potential, and not DFT, 9 runs (720 to 768 atoms): 5 to 12 s each on one shared H100.", "r²SCAN relaxation of the host after the guest has left, in the dipole's cell, with a search for lower electronic states, in our DFT code, 5 runs (720 atoms): 29 to 50 s each on one H100.", "HSE06 single point of the defect in the dipole's cell, with a search for lower electronic states, in our DFT code, 5 runs (720 atoms): 42 to 46 s each on one H100.", "HSE06 single point of the host alone in the dipole's cell, with a search for lower electronic states, in our DFT code (720 atoms): 39 s on one H200.", "HSE06 single point of the host after the guest has left, in the dipole's cell, with a search for lower electronic states, in our DFT code (720 atoms): 42 s on one H100.", "r²SCAN relaxation of carriers that the clean core traps, in the dipole's cell, with a search for lower electronic states, in our DFT code, 2 runs (720 atoms): 547 to 781 s each on 16 vCPUs (AMD EPYC).", "HSE06 single point of carriers that the clean core traps, in the dipole's cell, with a search for lower electronic states, in our DFT code (720 atoms): 39 s on one H200.", "dielectric-dependent r²SCAN hybrid single point of the defect in the dipole's cell, with a search for lower electronic states, in our DFT code (720 atoms): 61 s on one H100.", "dielectric-dependent r²SCAN hybrid single point of the host alone in the dipole's cell, with a search for lower electronic states, in our DFT code (720 atoms): 57 s on one H200.", "dielectric-dependent r²SCAN hybrid single point of the host after the guest has left, in the dipole's cell, with a search for lower electronic states, in our DFT code (720 atoms): 59 s on one H100.", "r²SCAN relaxation of the host alone in the perfect supercell, with a search for lower electronic states, in our DFT code (768 atoms): 617 s on 16 vCPUs (AMD EPYC).", "r²SCAN relaxation of the defect in the perfect supercell, with a search for lower electronic states, in our DFT code, 11 runs (768 atoms): 26 to 188 s each on one H100.", "HSE06 single point of the defect in the perfect supercell, with a search for lower electronic states, in our DFT code, 3 runs (768 atoms): 47 to 92 s each on one H100.", "HSE06 single point of the host alone in the perfect supercell, with a search for lower electronic states, in our DFT code (768 atoms): 44 s on one H200.", "dielectric-dependent r²SCAN hybrid single point of the defect in the perfect supercell, with a search for lower electronic states, in our DFT code (768 atoms): 65 s on one H100.", "dielectric-dependent r²SCAN hybrid single point of the host alone in the perfect supercell, with a search for lower electronic states, in our DFT code (768 atoms): 69 s on one H200."]}